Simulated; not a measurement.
{"formula": "Y2Pt9Zn", "space_group": "P4/mmm", "property": "electric field gradients and quadrupole couplings", "method": {"name": "r²SCAN", "program": "dft", "known_error": "These runs use's own PAW data, which differ from the ground state's."}, "notes": ["The gradients are for atoms at rest. Vzz is the tensor's principal value of largest size. A coupling is the size of eQVzz/h, for the isotope's tabulated quadrupole moment Q (Stone, IAEA, INDC(NDS)-0833, 2021). A site's number counts its element's sites in the structure's order.", "Spin–orbit coupling is left out, which can move the gradients at and beside Pt. In our tests it moved some heavy elements' by next to nothing, and Bi's in Bi₂Se₃ by over half."], "caution": "Some of these results are doubtful; see the notes after them.", "values": {"sites": {"Y": {"Vzz_1e21_V_per_m2": null}, "Pt1": {"Vzz_1e21_V_per_m2": 0.36, "asymmetry": 0.0, "Vzz_axis": "along c"}, "Pt2": {"Vzz_1e21_V_per_m2": -10.8, "asymmetry": 0.57, "Vzz_axis": "at right angles to c"}, "Pt3": {"Vzz_1e21_V_per_m2": -14.7, "asymmetry": 0.0, "Vzz_axis": "along c"}, "Pt4": {"Vzz_1e21_V_per_m2": -5.96, "asymmetry": 0.03, "Vzz_axis": "at right angles to c"}, "Zn": {"Vzz_1e21_V_per_m2": -0.5, "asymmetry": 0.0, "isotope": "67Zn", "quadrupole_coupling_size_MHz": 1.47, "highest_NQR_line_MHz": 0.442}}}, "structure": {"cell": {"a": 4.054, "c": 11.972}, "sites": [["Y", "2g", 0, 0, 0.3268], ["Pt", "1c", 0.5, 0.5, 0], ["Pt", "2e", 0, 0.5, 0.5], ["Pt", "2h", 0.5, 0.5, 0.3268], ["Pt", "4i", 0, 0.5, 0.1527], ["Zn", "1a", 0, 0, 0]], "relaxed_in": "r²SCAN", "starting_structure": "a calculated one from the Alexandria database"}, "ground_state": {"method": "r²SCAN", "program": "dft", "energy_above_hull_meV_per_atom": 9, "magnetic_order": "none"}, "notes_on_the_results": {"notes": ["In 10²¹ V/m², Vzz comes out as −0.39 (asymmetry 0.00) at Y. That isn't given as a value, since it changes much with the k-points.", "At Pt1, a coarser mesh of k-points changes the gradient by 15%.", "By Löwdin's projections in the DFT code, Pt2's d orbitals hold 9.02 electrons, and dxy + dx²−y² − (dxz + dyz)/2 − dz² is +0.06, with z along the axis of Vzz; Pt3's d orbitals hold 9.02 electrons, and dxy + dx²−y² − (dxz + dyz)/2 − dz² is +0.06, with z along the axis of Vzz; Pt4's d orbitals hold 9.04 electrons, and dxy + dx²−y² − (dxz + dyz)/2 − dz² is +0.11, with z along the axis of Vzz. These counts move charge from anions to cations, so they compare only between sites with like neighbours, and to about 0.03 electron. A positive imbalance makes Vzz more positive, but uneven p orbitals, which aren't counted, often outweigh it.", "The gradient at Pt1, Pt2, Pt3 and Pt4 is what is left of large parts that cancel.", "At Zn, a coarser mesh of k-points may change the gradient by up to a quarter, or by 0.04 × 10²¹ V/m² where it is small.", "We haven't compared a gradient at Pt1, Pt2, Pt3 and Pt4 with measurement, so the known error doesn't cover it."]}, "run_times": {"this_property": ["r²SCAN single point with electric field gradients (12 atoms, 968 k-points): 89 s on 4 vCPUs (Intel Xeon).", "r²SCAN single point with electric field gradients on a coarser k-mesh as a check (12 atoms, 432 k-points): 16 s on 4 vCPUs (Intel Xeon).", "r²SCAN single point (12 atoms, 432 k-points): 35 s on 4 vCPUs (AMD EPYC).", "Together these used 9.3 vCPU-minutes."]}}